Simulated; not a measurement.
{"formula": "C6H4AgNO2", "space_group": "P2_1/c", "property": "band gap", "method": {"name": "HSE06, without phonons or spin–orbit coupling, but for the values that name the coupling", "program": "dft", "known_error": "In our tests on 80 compounds of Cu or Ag, HSE06 missed the measured gap by 0.35 eV on average, and was usually too narrow."}, "notes": ["HSE06's band edges were sought on its k-mesh, at points where the ground state's bands lie at or near their edges, and where its own levels pointed to a narrower gap. So a place that symmetry doesn't fix is usually taken from those bands, and is only rough.", "Coordinates of k are in the reciprocal axes of the conventional cell."], "caution": "The crystal's structure or ground state is in some doubt; see the notes after the results.", "values": {"band_gap_eV": 3.4, "gap_type": "indirect, but nearly direct", "valence_top_at": "Γ", "conduction_bottom_at": "near k = (0.01, 0.37, 0.07)", "least_direct_gap_eV": 3.42, "least_direct_gap_at": "near k = (0, 0.33, 0)", "band_gap_with_spin_orbit_eV": 3.38}, "structure": {"cell": {"a": 7.902, "b": 9.107, "c": 7.817, "beta": 94.86}, "sites": [["Ag", "4e", 0.2255, 0.17, 0.4363], ["C", "4e", 0.113, 0.6475, 0.8945], ["C", "4e", 0.1241, 0.7007, 0.4013], ["C", "4e", 0.2561, 0.635, 0.5024], ["C", "4e", 0.2722, 0.029, 0.0125], ["C", "4e", 0.3535, 0.6234, 0.082], ["C", "4e", 0.3716, 0.7258, 0.5961], ["O", "4e", 0.1991, 0.1, 0.8861], ["O", "4e", 0.3522, 0.0856, 0.1397], ["N", "4e", 0.2273, 0.5605, 0.9817], ["H", "4e", 0.0129, 0.5945, 0.8133], ["H", "4e", 0.0305, 0.6346, 0.3267], ["H", "4e", 0.4411, 0.5511, 0.1552], ["H", "4e", 0.4743, 0.6802, 0.6804]], "relaxed_in": "r²SCAN+rVV10", "starting_structure": "a measured one from the Crystallography Open Database"}, "ground_state": {"method": "r²SCAN+rVV10", "program": "dft", "energy_above_hull_meV_per_atom": 268, "band_gap_eV": 2.33, "magnetic_order": "none"}, "notes_on_the_results": {"notes": ["At their nearest, the two edges' k-points lie 0.27 Å⁻¹ apart.", "The gap with spin–orbit coupling is HSE06's, less the 0.02 eV that the coupling takes from the gap in r²SCAN on this structure.", "The remaining notes are on the crystal's structure and ground state.", "Its volume ends 8% smaller and its cell's a ends 8% shorter than in the measured structure from which it began. The calculation leaves out thermal and zero-point expansion."]}, "run_times": {"this_property": ["HSE06 single point with band energies (56 atoms, 3×3×3 k-mesh, bands at 8 k-points): 31 s on 32 vCPUs (AMD EPYC).", "r²SCAN single point (56 atoms, 3×3×3 k-mesh): 32 s on 4 vCPUs (Intel Xeon 6975P-C).", "r²SCAN single point (56 atoms, 72 k-points): 13 s on 16 vCPUs (AMD EPYC).", "r²SCAN single point with band energies, 2 runs (56 atoms, 3×3×3 k-mesh): 37 s (bands at 10 k-points) and 88 s (bands at 54 k-points) on 4 vCPUs (Intel Xeon).", "r²SCAN single point with band energies (56 atoms, 3×3×3 k-mesh, bands at 41 k-points): 3 s on one H100 GPU.", "r²SCAN+SOC single point with band energies (56 atoms, 3×3×3 k-mesh, with a search for the band edges over many further k-points): 35 s on 16 vCPUs (AMD EPYC).", "Together these used 40 vCPU-minutes and 3 s of an H100.", "Of these, the runs added for a study of the band edges with spin–orbit coupling (methods run: r²SCAN, r²SCAN+SOC) used 23 vCPU-minutes and 3 s of an H100.", "A calculation may also rest on runs that weren't added for it."]}}